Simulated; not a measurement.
{"formula": "Mo2Ni6Ir", "space_group": "Fmmm", "property": "Mössbauer parameters", "of": {"nucleus": "193Ir"}, "method": {"name": "r²SCAN", "program": "dft", "known_error": "These runs use's own PAW data, which differ from the ground state's."}, "notes": ["Spin–orbit coupling is left out, which can move the gradients at and beside Ir. In our tests it moved some heavy elements' by next to nothing, and Bi's in Bi₂Se₃ by over half."], "values": {"sites": {"Ir": {"isomer_shift_mm_per_s": 1.33, "quadrupole_splitting_mm_per_s": -0.27, "Vzz_1e21_V_per_m2": -1.72, "asymmetry": 0.25, "Vzz_axis": "along b"}}}, "structure": {"cell": {"a": 3.695, "b": 10.502, "c": 11.137}, "sites": [["Mo", "8i", 0, 0, 0.3363], ["Ni", "8h", 0, 0.3269, 0], ["Ni", "16m", 0, 0.1699, 0.1684], ["Ir", "4a", 0, 0, 0]], "relaxed_in": "r²SCAN", "starting_structure": "a calculated one from the Alexandria database"}, "ground_state": {"method": "r²SCAN", "program": "dft", "energy_above_hull_meV_per_atom": 109, "magnetic_order": "none"}, "notes_on_the_results": {"notes": ["The parameters are for atoms at rest. Velocities are for the γ ray of 73 keV. The splitting has the sign of eQVzz, for the ground level's tabulated quadrupole moment Q of +751 mb (Stone, IAEA, INDC(NDS)-0833, 2021).", "At Ir, a coarser mesh of k-points changes the quadrupole splitting by 0.02 mm/s.", "By Löwdin's projections in the DFT code, Ir's d orbitals hold 7.94 electrons, and dxy + dx²−y² − (dxz + dyz)/2 − dz² is −0.07, with z along the axis of Vzz. These counts move charge from anions to cations, so they compare only between sites with like neighbours, and to about 0.03 electron. A positive imbalance makes Vzz more positive, but uneven p orbitals, which aren't counted, often outweigh it.", "The isomer shift is against Ir metal, from the density at the nucleus by a straight line that is fitted to the measured shifts of 7 sites. So few sites make the known error itself unsure, and five of them are complex ions, which we calculated in salts of our own choice."]}, "run_times": {"this_property": ["r²SCAN single point with electric field gradients (9 atoms, 3,993 k-points): 33 s on 16 vCPUs (Intel Xeon).", "r²SCAN single point with electric field gradients on a coarser k-mesh as a check (9 atoms, 2,187 k-points): 86 s on 4 vCPUs (Intel Xeon).", "r²SCAN single point (9 atoms, 900 k-points): 82 s on 4 vCPUs (Intel Xeon).", "Together these used 20 vCPU-minutes."]}}